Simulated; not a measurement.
{"formula": "K2ReOCl5", "space_group": "Pnma", "property": "orbital make-up of the electronic states", "method": {"name": "r²SCAN+rVV10, with Löwdin's projections of the states", "program": "our DFT code", "known_error": "In our tests on 61 crystals, our DFT code and VASP agreed within 0.05 eV on a centre and 1 point on a share nine times in ten, but another choice of orbitals often changes a share by 10 to 60% of itself, and typically moves a centre by 0.1 eV, or by 0.3 for an early metal's d and 0.7 for a metal's p."}, "notes": ["Our DFT code projects the states on free atoms' orbitals, made orthogonal by Löwdin's method, and our own script averages over energy, so counts and shares are approximate.", "A shell's centre is the mean energy of the middle 80% of its filled states, over all its element's atoms, and its marks are the means around their 10% and 90% points. Its count includes its share of the bonds, so a formally empty shell has one too.", "What a shell has below the lowest energy that is counted, as in the 2s bands of N, O and F, is left out, so its count can be short.", "Energies are from the valence-band top, and states are counted down to −12 eV, or −17 for K 3p. A shell may have gaps between its marks, so its centre is a mean and needn't be a level. Weight in a distant band can pull a mark far out, and the centre too.", "The shares of the highest filled and the lowest empty state are means over any states that are degenerate with them. Those within 0.3 eV can differ, since a flatter band nearby can outweigh that state.", "The rest of the states lies in shells that aren't named, such as most elements' outer s, or in no orbital, as between the atoms. Most metals' empty p shells aren't projected on, so their neighbours' counts and shares take in part of that weight.", "These states are calculated without spin–orbit coupling, which would split Re 5d."], "caution": "The crystal's structure or ground state is in some doubt; see the notes after the results.", "structure": {"cell": {"a": 12.973, "b": 9.917, "c": 6.657}, "sites": [["K", "8d", 0.1397, 0.0012, 0.1753], ["Re", "4c", 0.4042, 0.25, 0.1675], ["O", "4c", 0.0041, 0.25, 0.489], ["Cl", "4c", 0.2506, 0.25, 0.4004], ["Cl", "4c", 0.2739, 0.25, 0.9175], ["Cl", "4c", 0.4992, 0.25, 0.4743], ["Cl", "8d", 0.1087, 0.5107, 0.6871]], "relaxed_in": "r²SCAN+rVV10", "starting_structure": "a calculated one from the Materials Project"}, "values": {"filled_shells": {"K 3p": {"electrons_per_atom": 6.0, "centre_eV": -13.19, "lower_mark_eV": -13.2, "upper_mark_eV": -13.1}, "Re 5d": {"electrons_per_atom": 4.7, "centre_eV": -4.26, "lower_mark_eV": -6.4, "upper_mark_eV": -0.1}, "O 2p": {"electrons_per_atom": 4.4, "centre_eV": -5.69, "lower_mark_eV": -6.6, "upper_mark_eV": -3.2}, "Cl 3p": {"electrons_per_atom": 5.5, "centre_eV": -3.38, "lower_mark_eV": -5.3, "upper_mark_eV": -2.1}}, "shares_within_0.3_eV_of_the_valence_band_top_percent": {"Re 5d": 68, "Cl 3p": 29, "the rest": 3}, "shares_within_0.3_eV_of_the_conduction_band_bottom_percent": {"Re 5d": 60, "O 2p": 26, "Cl 3p": 10, "the rest": 4}, "shares_of_the_highest_filled_state_percent": {"Re 5d": 67, "Cl 3p": 32, "the rest": 1}, "shares_of_the_lowest_empty_state_percent": {"Re 5d": 62, "O 2p": 25, "Cl 3p": 9, "the rest": 4}}, "ground_state": {"method": "r²SCAN+rVV10", "program": "our DFT code", "energy_above_hull_meV_per_atom": 28, "magnetic_order": "none"}, "notes_on_the_results": {"notes": ["The highest energy at which K 3p holds most of the states is −13.06 eV, and the next band begins 6.25 eV above that.", "The remaining notes are on the crystal's structure and ground state.", "At its size, the gap in r²SCAN+rVV10 is typically 20 to 40% too narrow, by our tests, and can be under half the real one."]}, "run_times": {"this_property": ["Our DFT code, r²SCAN+rVV10 single point with density of states (36 atoms, 36 k-points, 270-point k-mesh for the density of states): 98 s on 16 vCPUs (AMD EPYC)."]}}